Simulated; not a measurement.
{"formula": "La2Hf2O7", "space_group": "Fd-3m", "property": "relaxed structure and ground state", "method": {"name": "r²SCAN+rVV10", "program": "dft", "spin_orbit_shift_from": {"band gap": "r²SCAN+rVV10+SOC", "formation energy": "r²SCAN+rVV10+SOC"}, "in_general": "The crystal is relaxed with density functional theory in a plane-wave PAW code, using r²SCAN+rVV10, with spin. That is r²SCAN, a meta-GGA functional, with the nonlocal rVV10 term for dispersion forces. DFT starts from a learned potential's guess (PET-MAD or PET-OMat) where that lies near the starting structure, and from the starting structure too where the guess goes far. A few collinear magnetic orders are tried wherever a moment survives, and the relaxation keeps the starting symmetry unless such an order lowers it. All this is at 0 K, for perfectly ordered crystals, without zero-point energy, spin–orbit coupling or a Hubbard U.", "caveats": ["In tests, the formation energies of hafnium's oxides and nitrides differed by up to 0.07 eV per atom between programs that used the same functional."]}, "values": {"volume_Å3_per_atom": 14.1, "density_g_per_cm3": 8.0, "formation_energy_eV_per_atom": -3.901, "cohesive_energy_eV_per_atom": 7.7, "band_gap_eV": 4.76, "least_direct_gap_eV": 4.84, "formation_energy_with_spin_orbit_eV_per_atom": -3.899, "band_gap_with_spin_orbit_eV": 4.69, "magnetic_order": "none"}, "structure": {"origin_choice": 2, "cell": {"a": 10.745}, "sites": [["La", "16c", 0, 0, 0], ["Hf", "16d", 0.5, 0.5, 0.5], ["O", "8a", 0.125, 0.125, 0.125], ["O", "48f", 0.4197, 0.125, 0.125]], "relaxed_in": "r²SCAN+rVV10", "starting_structure": "a calculated one from the Materials Project", "before_relaxation": {"space_group": "Fd-3m", "origin_choice": 2, "cell": {"a": 10.739}, "sites": [["La", "16c", 0, 0, 0], ["Hf", "16d", 0.5, 0.5, 0.5], ["O", "8a", 0.125, 0.125, 0.125], ["O", "48f", 0.4205, 0.125, 0.125]]}}, "notes_on_the_results": {"notes": ["Relaxed La₂Hf₂O₇: space group Fd-3m, 22 atoms in the primitive cell, 14.10 Å³ per atom, 8.00 g/cm³", "Neighbours: La has 8 O (2 at 2.33 and 6 at 2.63 Å, the nearest two 180° apart). Hf has 6 O at 2.09 Å [HfO₆ octahedron, angles 83 to 97°]. O1 has 4 La at 2.33 Å. O2 has 2 Hf at 2.09 Å (131° apart) and 2 La at 2.63 Å. The shortest La–La distance is 3.80 Å, La–Hf 3.80 Å and Hf–Hf 3.80 Å.", "Formation energy: −3.901 eV per atom, from double hcp La (space group P6_3/mmc), hcp Hf (space group P6_3/mmc) and O₂ molecules.", "Magnetism: no moments survive from a start with parallel spins.", "Band gap (r²SCAN+rVV10): 4.76 eV, indirect, from Γ to a point near k = (0.89, 0, 0). The least direct gap is 4.84 eV, at a point near k = (0.89, 0, 0). Here k is in the reciprocal axes of the conventional cell.", "Band gap in r²SCAN+rVV10, with spin–orbit coupling: 4.69 eV, against 4.76 eV without it. With it the least direct gap is 4.83 eV.", "In r²SCAN+rVV10 the coupling raises the formation energy by 0.002 eV per atom, to −3.899."]}, "run_times": {"this_calculation": ["The learned potential PET-MAD, first guess at the structure, which DFT may not use (22 atoms): 8 s on 4 vCPUs (AMD EPYC).", "r²SCAN+rVV10 single point, 3 runs (22 atoms): from 7 s (3×3×3 k-mesh) to 19 s (3×3×3 k-mesh, spin-polarised) on 4 vCPUs (Intel Xeon), summing to 43 s.", "r²SCAN+rVV10 relaxation (22 atoms, 3×3×3 k-mesh, 5 steps): 18 s on 4 vCPUs (Intel Xeon).", "r²SCAN+rVV10 single point with band energies (22 atoms, 3×3×3 k-mesh, bands at 21 k-points): 19 s on 16 vCPUs (Intel Xeon).", "r²SCAN+rVV10 single point with band energies, 2 runs (22 atoms, 3×3×3 k-mesh): 11 s (bands at 6 k-points) and 14 s (bands at 5 k-points) on 4 vCPUs (Intel Xeon).", "r²SCAN+rVV10+SOC single point with band energies (22 atoms, 3×3×3 k-mesh, bands at 8 k-points): 11 s on 16 vCPUs (AMD EPYC).", "Together these used 14 vCPU-minutes."]}}